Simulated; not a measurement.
{"formula": "Cs3LaBi2O6", "space_group": "P-3m1", "property": "band gap", "method": {"name": "HSE06, without phonons or spin–orbit coupling, but for the values that name the coupling", "program": "dft", "known_error": "In our tests on 56 compounds of Tl, Pb or Bi, HSE06 without spin–orbit coupling missed the measured gap by 0.5 eV on average, and was usually too wide."}, "notes": ["The change that spin–orbit coupling makes to the gap is from HSE06 made self-consistent with it.", "In our tests on 16 gaps under 4 eV, HSE06 with the coupling was 0.2 eV narrower than measured on average, and it can be 1 eV narrower in an ionic crystal."], "structure": {"cell": {"a": 6.459, "c": 7.799}, "sites": [["Cs", "1a", 0, 0, 0], ["Cs", "2d", "1/3", "2/3", 0.3465], ["La", "1b", 0, 0, 0.5], ["Bi", "2d", "1/3", "2/3", 0.8124], ["O", "6i", 0.1737, 0.8263, 0.6834]], "relaxed_in": "r²SCAN+rVV10", "starting_structure": "a calculated one from the Alexandria database"}, "values": {"band_gap_eV": 4.02, "gap_type": "indirect", "valence_top_at": "L", "conduction_bottom_at": "K", "least_direct_gap_eV": 4.07, "least_direct_gap_at": "Γ", "band_gap_with_spin_orbit_eV": 3.86, "gap_type_with_spin_orbit": "direct, or nearly so", "least_direct_gap_with_spin_orbit_eV": 3.86}, "ground_state": {"method": "r²SCAN+rVV10", "program": "dft", "energy_above_hull_meV_per_atom": 0, "band_gap_eV": 3.28, "band_gap_with_spin_orbit_eV": 3.12, "magnetic_order": "none"}, "run_times": {"this_property": ["HSE06 single point with band energies, 2 runs (12 atoms, 18 k-points): 16 s (bands at 5 k-points) and 36 s (bands at 1 k-point) on 16 vCPUs.", "HSE06+SOC single point with band energies (12 atoms, 18 k-points, bands at 1 k-point): 42 s on 16 vCPUs (AMD EPYC).", "Together these used 25 vCPU-minutes."]}}